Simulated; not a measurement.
{"material": "amorphous Si₀.₉Sn₀.₁O₂ on monolayer MoSe₂", "family": "amorphous insulators on monolayer channels", "design": {"channel": "MoSe2", "host": "Si", "guest": "Sn", "share": 0.1, "nitrogen": 0}, "what": "one periodic stack of amorphous Si₀.₉Sn₀.₁O₂ and monolayer MoSe₂, with two interfaces", "formula": "Mo12Sn5H8O96Se24Si41", "method": "A stack is periodic, with one perfect trigonal prismatic sheet of 12 formula units between the two faces of a film of the insulator. The film was melted and quenched alone by the learned potential PET-MAD, with every mass set to 25 u, and four hydrogens on each face, which extra anions balance (two H₂O in an oxide). Restraints kept it within 21 Å, the anions apart, and each hydrogen on an anion near its face. That potential, with D3's dispersion, laid the sheet on the film and set the stack's height. Then r²SCAN+rVV10 relaxed its atoms for up to about eight steps at Γ, and r²SCAN at one other k-point lined up the sheet and the film's middle by the potentials at their atoms. The insulator's edges are medians over 6 cells of the glass alone, which PET-MAD quenched and r²SCAN relaxed. They are from PBE0 with 1/ε∞ of exact exchange, in one snapshot of PET-MAD's zero-point and 300 K vibrations. The sheet is cut from the 2H crystal, as r²SCAN+rVV10 relaxes that. Its edges are the free sheet's in HSE06, each moved as spin–orbit coupling moves r²SCAN's. The code is our DFT code, but for the crystal, the spin–orbit shifts and the glass's ε∞, which are VASP's.", "check_against_measurements": {"summary": "This method failed its check, against 20 barriers for holes by photoemission on MoS₂ and WS₂ of one or more layers. A change of insulator was 1.31 eV off (root mean square), where 0.5 was allowed and predicting no change gives 1.28. The values were 1.0 eV off, and the worst, one each of TiO₂ and ZnO, 2.5 eV. Three changes of channel on silica were 0.95 eV off, against 0.57. Six conduction edges by internal photoemission were from 0.4 eV too low to 1.4 eV too high. These figures are from before hydrogen was tethered to the anions in the melt. The channel's gap, which the barrier for electrons subtracts, is unchecked, as are the density, the permittivity and the bonds.", "properties": {}}, "caveats": ["The barriers rest on the dipoles of the film's faces, which the potential and the assumed amount of hydrogen set, and the standard errors leave that out. The potential feels no long-range field, and nothing keeps a film unpolarised. So a stack's barriers are for the film's middle, between faces whose own can differ by 2 eV. An insulator that is grown on a sheet may meet it quite differently, and its screening of the sheet's gap isn't included.", "A stack has a gap if r²SCAN gives it over 0.3 eV at its one k-point. The others are averaged in, and the mean is unsound if they are the majority.", "By our own rule, a cell is partly crystallised if its cations' strongest Bragg peak is over half a perfect crystal's. Glassy ones have 0.15 to 0.4 of it, and some lie between.", "The hybrid's gaps of these glasses can miss those of real films by about 2 eV either way. Silica's is 9.9 eV against a measured 8.9 (Afanas'ev and Stesmans, 2000).", "The quick quench leaves defects in some films, such as molecules of water, or silicon with under four anions."], "this_stack": {"electron_barrier_ev": 2.21, "hole_barrier_ev": 5.51, "r2scan_gap_at_one_k_point_ev": 0.941}, "mean_of_all_stacks": {"electron_barrier_ev": null, "hole_barrier_ev": null, "percent_with_a_gap": 43.75}, "partly_crystallised": false, "strongest_bragg_peak_of_the_cations": 0.224, "closest_pair_across_without_hydrogen": {"atoms": "Se–O", "angstrom": 3.05}, "hydrogens_on_no_anion": 0, "oxygens_with_two_or_more_hydrogens": 0, "silicons_with_under_four_anions": 0, "quench_ps": 14.1, "structure_from_learned_potential": {"lattice_angstrom": [[11.46, 0.0, 0.0], [-5.73, 9.924, 0.0], [0.0, 0.0, 28.472]], "sites_fractional": [["Mo", 0.1532, 0.6534, 0.0603], ["Se", 0.8169, 0.3165, 0.0032], ["Se", 0.8175, 0.3171, 0.1186], ["Mo", 0.317, 0.9831, 0.0622], ["Se", 0.9855, 0.6521, 0.0023], ["Se", 0.9873, 0.6522, 0.1181], ["Mo", 0.1522, 0.1513, 0.0615], ["Se", 0.8191, 0.8191, 0.0034], ["Se", 0.8198, 0.8182, 0.1192], ["Mo", 0.3211, 0.4854, 0.0608], ["Se", 0.9851, 0.1505, 0.0034], ["Se", 0.9853, 0.1524, 0.1199], ["Mo", 0.4856, 0.8179, 0.0616], ["Se", 0.1528, 0.4848, 0.0031], ["Se", 0.1527, 0.4855, 0.1173], ["Mo", 0.4859, 0.3191, 0.062], ["Se", 0.1528, 0.9854, 0.0031], ["Se", 0.151, 0.9846, 0.1199], ["Mo", 0.6525, 0.6516, 0.0615], ["Se", 0.3198, 0.3175, 0.0031], ["Se", 0.3188, 0.3191, 0.1198], ["Mo", 0.8187, 0.985, 0.062], ["Se", 0.487, 0.6523, 0.003], ["Se", 0.4855, 0.6511, 0.1196], ["Mo", 0.6517, 0.1497, 0.0622], ["Se", 0.3202, 0.82, 0.003], ["Se", 0.3181, 0.8167, 0.1197], ["Mo", 0.819, 0.4854, 0.0607], ["Se", 0.4843, 0.1496, 0.0054], ["Se", 0.4849, 0.1512, 0.1202], ["Mo", 0.9864, 0.8188, 0.061], ["Se", 0.6512, 0.4847, 0.0031], ["Se", 0.6539, 0.4858, 0.1196], ["Mo", 0.9842, 0.3167, 0.0611], ["Se", 0.6523, 0.9846, 0.0037], ["Se", 0.6518, 0.9842, 0.1206], ["O", 0.44, 0.7732, 0.3394], ["O", 0.5762, 0.5199, 0.8779], ["O", 0.5602, 0.151, 0.6456], ["O", 0.5406, 0.8667, 0.5063], ["Si", 0.9122, 0.1196, 0.766], ["O", 0.0142, 0.0287, 0.6387], ["Si", 0.9843, 0.669, 0.5993], ["O", 0.4436, 0.2934, 0.6211], ["O", 0.2117, 0.2609, 0.806], ["O", 0.1135, 0.1881, 0.8951], ["O", 0.5734, 0.8853, 0.4155], ["O", 0.5551, 0.5744, 0.2882], ["O", 0.6663, 0.5392, 0.7897], ["Si", 0.3143, 0.9659, 0.7206], ["Si", 0.2507, 0.9306, 0.4554], ["Si", 0.1847, 0.469, 0.2708], ["Si", 0.5357, 0.4675, 0.8243], ["O", 0.611, 0.1833, 0.3838], ["Si", 0.2419, 0.5447, 0.4494], ["O", 0.9673, 0.1977, 0.5958], ["Si", 0.3667, 0.3186, 0.5765], ["O", 0.9793, 0.4448, 0.2078], ["O", 0.2085, 0.2194, 0.586], ["O", 0.1306, 0.5636, 0.2922], ["O", 0.0545, 0.3182, 0.2621], ["O", 0.8946, 0.3362, 0.8188], ["Si", 0.5312, 0.3702, 0.4892], ["O", 0.7572, 0.103, 0.7719], ["O", 0.1782, 0.4682, 0.5855], ["O", 0.2528, 0.8935, 0.3254], ["O", 0.2744, 0.529, 0.2228], ["O", 0.2703, 0.4387, 0.4205], ["Si", 0.2809, 0.8953, 0.268], ["Si", 0.1142, 0.3731, 0.7068], ["Si", 0.9554, 0.7101, 0.4488], ["Si", 0.6766, 0.7274, 0.2842], ["O", 0.4338, 0.4015, 0.3583], ["O", 0.6594, 0.1036, 0.4645], ["O", 0.9991, 0.5483, 0.5795], ["Si", 0.085, 0.1841, 0.6226], ["O", 0.512, 0.6341, 0.3965], ["O", 0.405, 0.4732, 0.5704], ["O", 0.901, 0.6965, 0.8288], ["O", 0.4624, 0.9884, 0.7349], ["Sn", 0.6385, 0.1166, 0.7116], ["Si", 0.0257, 0.4298, 0.851], ["O", 0.4089, 0.8712, 0.261], ["Sn", 0.9766, 0.3674, 0.5777], ["Si", 0.4196, 0.44, 0.3041], ["O", 0.7704, 0.2594, 0.5886], ["O", 0.5771, 0.9807, 0.5873], ["O", 0.4868, 0.3076, 0.8196], ["O", 0.103, 0.817, 0.5821], ["O", 0.1512, 0.7885, 0.2395], ["O", 0.1157, 0.7808, 0.4492], ["O", 0.4259, 0.7028, 0.578], ["O", 0.3293, 0.847, 0.5499], ["O", 0.3263, 0.0504, 0.2506], ["O", 0.957, 0.1149, 0.8193], ["Sn", 0.0035, 0.6062, 0.2605], ["Si", 0.5407, 0.9491, 0.4604], ["O", 0.836, 0.3522, 0.2747], ["Si", 0.3834, 0.1769, 0.2871], ["O", 0.7771, 0.7648, 0.3294], ["Si", 0.413, 0.145, 0.6356], ["O", 0.2758, 0.1285, 0.3303], ["Si", 0.9074, 0.754, 0.346], ["O", 0.2926, 0.5556, 0.5031], ["Si", 0.2003, 0.9817, 0.3545], ["O", 0.3956, 0.9414, 0.4548], ["O", 0.8893, 0.7429, 0.7388], ["O", 0.1219, 0.0167, 0.8385], ["O", 0.6111, 0.0314, 0.3153], ["O", 0.9173, 0.0068, 0.7348], ["Si", 0.2282, 0.9717, 0.8225], ["O", 0.6309, 0.1835, 0.8329], ["Si", 0.261, 0.4183, 0.7959], ["Si", 0.0312, 0.6761, 0.8235], ["O", 0.7989, 0.2928, 0.3217], ["Si", 0.9412, 0.4342, 0.4679], ["O", 0.0736, 0.4818, 0.687], ["O", 0.8734, 0.7486, 0.4873], ["O", 0.9601, 0.6609, 0.6551], ["Si", 0.6707, 0.2299, 0.4355], ["O", 0.2464, 0.9895, 0.7664], ["O", 0.8843, 0.6897, 0.3995], ["Si", 0.1021, 0.1458, 0.8407], ["O", 0.3705, 0.056, 0.8496], ["O", 0.9917, 0.2622, 0.7396], ["O", 0.3259, 0.688, 0.4229], ["O", 0.5348, 0.213, 0.3014], ["O", 0.0255, 0.568, 0.8615], ["O", 0.4193, 0.2834, 0.5282], ["O", 0.1656, 0.457, 0.8275], ["O", 0.6221, 0.8317, 0.2764], ["O", 0.1673, 0.815, 0.835], ["Si", 0.8241, 0.8442, 0.7289], ["O", 0.8632, 0.5784, 0.2142], ["Si", 0.7519, 0.2382, 0.796], ["O", 0.2278, 0.977, 0.5072], ["O", 0.542, 0.2663, 0.9032], ["Si", 0.4699, 0.8493, 0.5567], ["Si", 0.2448, 0.9222, 0.5582], ["O", 0.7609, 0.7412, 0.2361], ["Si", 0.4215, 0.4722, 0.4054], ["O", 0.9056, 0.5629, 0.482], ["Si", 0.3193, 0.5492, 0.5596], ["O", 0.334, 0.0842, 0.684], ["O", 0.8475, 0.651, 0.5731], ["O", 0.2432, 0.0101, 0.4099], ["O", 0.5844, 0.2798, 0.4652], ["O", 0.8252, 0.3498, 0.4303], ["Si", 0.637, 0.1789, 0.3283], ["O", 0.2438, 0.447, 0.7415], ["O", 0.7491, 0.8137, 0.68], ["O", 0.0869, 0.5095, 0.4442], ["O", 0.7351, 0.0877, 0.6606], ["O", 0.6578, 0.4994, 0.5146], ["Si", 0.7977, 0.6868, 0.7881], ["O", 0.4195, 0.5004, 0.8081], ["O", 0.8262, 0.1657, 0.2085], ["Sn", 0.0637, 0.6432, 0.7056], ["Si", 0.6716, 0.1227, 0.6138], ["O", 0.2281, 0.8173, 0.6989], ["Si", 0.8102, 0.612, 0.5193], ["O", 0.7128, 0.2864, 0.7475], ["O", 0.4789, 0.4295, 0.4492], ["O", 0.0372, 0.9056, 0.3507], ["O", 0.0031, 0.3508, 0.9009], ["O", 0.2905, 0.4604, 0.3059], ["O", 0.9357, 0.3455, 0.5105], ["Sn", 0.8209, 0.9026, 0.6162], ["O", 0.3967, 0.3172, 0.2693], ["Si", 0.5056, 0.2013, 0.851], ["O", 0.929, 0.6544, 0.3139], ["Si", 0.9148, 0.2929, 0.2378], ["O", 0.1423, 0.2926, 0.6661], ["O", 0.0315, 0.6133, 0.7724], ["O", 0.7444, 0.7953, 0.7808], ["Si", 0.4633, 0.7441, 0.3924], ["Si", 0.5207, 0.8782, 0.2974], ["O", 0.3351, 0.0461, 0.5928], ["H", 0.8229, 0.6338, 0.2212], ["H", 0.7891, 0.8237, 0.2191], ["H", 0.9086, 0.454, 0.1921], ["H", 0.2278, 0.5366, 0.196], ["H", 0.5295, 0.21, 0.9302], ["H", 0.5866, 0.4585, 0.8984], ["H", 0.0747, 0.2446, 0.9027], ["H", 0.0352, 0.4073, 0.9286]]}, "structure_after_r2scan": {"lattice_angstrom": [[11.46, 0.0, 0.0], [-5.73, 9.924, 0.0], [0.0, 0.0, 28.472]], "sites_fractional": [["Mo", 0.1474, 0.6481, 0.0595], ["Se", 0.8113, 0.3115, 0.0021], ["Se", 0.8116, 0.3121, 0.1182], ["Mo", 0.3115, 0.9781, 0.0612], ["Se", 0.9798, 0.6472, 0.0013], ["Se", 0.982, 0.6475, 0.1179], ["Mo", 0.147, 0.147, 0.0606], ["Se", 0.8133, 0.8139, 0.0023], ["Se", 0.8141, 0.8134, 0.1188], ["Mo", 0.3154, 0.4796, 0.0599], ["Se", 0.9794, 0.1455, 0.0024], ["Se", 0.9802, 0.1473, 0.1195], ["Mo", 0.4802, 0.8131, 0.0607], ["Se", 0.147, 0.4796, 0.0023], ["Se", 0.1476, 0.4802, 0.1168], ["Mo", 0.4802, 0.3138, 0.061], ["Se", 0.1469, 0.9804, 0.0021], ["Se", 0.1456, 0.9798, 0.1193], ["Mo", 0.6469, 0.6467, 0.0606], ["Se", 0.3145, 0.3125, 0.0019], ["Se", 0.3136, 0.3138, 0.1193], ["Mo", 0.8133, 0.9804, 0.061], ["Se", 0.4814, 0.6474, 0.0019], ["Se", 0.4803, 0.6461, 0.119], ["Mo", 0.6464, 0.1447, 0.0612], ["Se", 0.3145, 0.8146, 0.0019], ["Se", 0.3126, 0.8118, 0.1193], ["Mo", 0.8136, 0.4803, 0.06], ["Se", 0.4789, 0.1444, 0.0043], ["Se", 0.4792, 0.1457, 0.1195], ["Mo", 0.9805, 0.8137, 0.0602], ["Se", 0.6463, 0.4801, 0.0022], ["Se", 0.648, 0.4806, 0.1192], ["Mo", 0.9784, 0.3116, 0.0603], ["Se", 0.6469, 0.9795, 0.0024], ["Se", 0.6464, 0.9788, 0.1199], ["O", 0.437, 0.7734, 0.3396], ["O", 0.5882, 0.5299, 0.8756], ["O", 0.5622, 0.1543, 0.6456], ["O", 0.5388, 0.8667, 0.5064], ["Si", 0.9178, 0.125, 0.7663], ["O", 0.0169, 0.0346, 0.6399], ["Si", 0.9858, 0.6724, 0.5994], ["O", 0.4444, 0.2957, 0.6213], ["O", 0.215, 0.2628, 0.8018], ["O", 0.1331, 0.2008, 0.8926], ["O", 0.5734, 0.8844, 0.4158], ["O", 0.5555, 0.5731, 0.2887], ["O", 0.6691, 0.5414, 0.7875], ["Si", 0.3185, 0.9664, 0.72], ["Si", 0.2508, 0.9312, 0.4554], ["Si", 0.1838, 0.4687, 0.2717], ["Si", 0.5407, 0.4705, 0.8234], ["O", 0.6075, 0.1818, 0.3844], ["Si", 0.2426, 0.5452, 0.4496], ["O", 0.9698, 0.2026, 0.5971], ["Si", 0.3684, 0.3209, 0.5765], ["O", 0.9758, 0.4389, 0.2092], ["O", 0.2099, 0.2215, 0.5859], ["O", 0.1305, 0.5644, 0.2928], ["O", 0.0539, 0.3177, 0.2643], ["O", 0.8992, 0.3402, 0.8182], ["Si", 0.5323, 0.3717, 0.4889], ["O", 0.7615, 0.1059, 0.7717], ["O", 0.1799, 0.4699, 0.586], ["O", 0.2548, 0.8944, 0.3262], ["O", 0.2727, 0.5272, 0.2237], ["O", 0.2704, 0.4382, 0.4214], ["Si", 0.2785, 0.8934, 0.2683], ["Si", 0.118, 0.3787, 0.7065], ["Si", 0.9566, 0.7103, 0.4493], ["Si", 0.6765, 0.7267, 0.2846], ["O", 0.4335, 0.4003, 0.3584], ["O", 0.6593, 0.1037, 0.465], ["O", 0.0052, 0.5541, 0.5796], ["Si", 0.0891, 0.1895, 0.6231], ["O", 0.5103, 0.6338, 0.3963], ["O", 0.4061, 0.4754, 0.5707], ["O", 0.9033, 0.6952, 0.8286], ["O", 0.467, 0.9881, 0.7335], ["Sn", 0.6427, 0.1194, 0.7119], ["Si", 0.0301, 0.4307, 0.8515], ["O", 0.4065, 0.8694, 0.2609], ["Sn", 0.9788, 0.3715, 0.578], ["Si", 0.4186, 0.4397, 0.304], ["O", 0.773, 0.2632, 0.5899], ["O", 0.5757, 0.9839, 0.5868], ["O", 0.4911, 0.3108, 0.8192], ["O", 0.1022, 0.8213, 0.5821], ["O", 0.1464, 0.7862, 0.2412], ["O", 0.1166, 0.78, 0.4508], ["O", 0.4269, 0.7051, 0.5786], ["O", 0.3274, 0.8469, 0.5507], ["O", 0.3236, 0.0484, 0.2511], ["O", 0.9629, 0.1233, 0.8197], ["Sn", 0.0001, 0.6017, 0.2608], ["Si", 0.5406, 0.9492, 0.4602], ["O", 0.8379, 0.3545, 0.2771], ["Si", 0.3807, 0.1758, 0.2869], ["O", 0.776, 0.762, 0.3301], ["Si", 0.4146, 0.1474, 0.6356], ["O", 0.2733, 0.1279, 0.3305], ["Si", 0.9066, 0.7515, 0.3461], ["O", 0.2932, 0.5577, 0.5036], ["Si", 0.1994, 0.9809, 0.3544], ["O", 0.3958, 0.9422, 0.4551], ["O", 0.8941, 0.7463, 0.7386], ["O", 0.1246, 0.0202, 0.8357], ["O", 0.607, 0.0299, 0.3162], ["O", 0.9243, 0.0112, 0.736], ["Si", 0.2313, 0.9737, 0.8221], ["O", 0.6334, 0.1866, 0.8317], ["Si", 0.2652, 0.4215, 0.7948], ["Si", 0.0356, 0.6781, 0.824], ["O", 0.7957, 0.2918, 0.3232], ["Si", 0.9409, 0.4332, 0.4681], ["O", 0.0738, 0.4847, 0.6866], ["O", 0.8772, 0.7497, 0.4885], ["O", 0.9618, 0.6641, 0.6553], ["Si", 0.67, 0.2294, 0.4355], ["O", 0.2491, 0.9858, 0.7658], ["O", 0.8842, 0.6893, 0.4005], ["Si", 0.1097, 0.1522, 0.839], ["O", 0.3737, 0.0593, 0.8486], ["O", 0.995, 0.2657, 0.7386], ["O", 0.3258, 0.6885, 0.4234], ["O", 0.5324, 0.2131, 0.3018], ["O", 0.0313, 0.5698, 0.8613], ["O", 0.4208, 0.2852, 0.5284], ["O", 0.1686, 0.4572, 0.8268], ["O", 0.6203, 0.8299, 0.2777], ["O", 0.1695, 0.8179, 0.836], ["Si", 0.8301, 0.849, 0.7299], ["O", 0.8583, 0.5731, 0.2159], ["Si", 0.7565, 0.242, 0.7959], ["O", 0.2296, 0.98, 0.5072], ["O", 0.545, 0.2689, 0.903], ["Si", 0.4689, 0.8506, 0.5567], ["Si", 0.245, 0.9248, 0.5582], ["O", 0.7623, 0.7418, 0.237], ["Si", 0.4211, 0.4719, 0.4051], ["O", 0.9051, 0.5616, 0.4824], ["Si", 0.3208, 0.5515, 0.5597], ["O", 0.3371, 0.0863, 0.6843], ["O", 0.847, 0.6488, 0.5737], ["O", 0.2414, 0.0091, 0.4101], ["O", 0.5861, 0.2807, 0.466], ["O", 0.8252, 0.3484, 0.4307], ["Si", 0.6338, 0.1778, 0.3284], ["O", 0.2479, 0.4547, 0.7408], ["O", 0.7532, 0.821, 0.6814], ["O", 0.0871, 0.509, 0.4452], ["O", 0.7342, 0.0861, 0.6601], ["O", 0.6584, 0.5006, 0.5148], ["Si", 0.8016, 0.6881, 0.7879], ["O", 0.4233, 0.5024, 0.8075], ["O", 0.8186, 0.1571, 0.2145], ["Sn", 0.0661, 0.6476, 0.7056], ["Si", 0.6711, 0.1246, 0.6136], ["O", 0.2329, 0.8184, 0.6972], ["Si", 0.811, 0.612, 0.5196], ["O", 0.7187, 0.2899, 0.7467], ["O", 0.4801, 0.4313, 0.4493], ["O", 0.0364, 0.9031, 0.351], ["O", 0.0068, 0.3492, 0.9003], ["O", 0.2917, 0.4632, 0.3072], ["O", 0.9349, 0.3459, 0.5114], ["Sn", 0.8222, 0.9159, 0.6185], ["O", 0.3931, 0.316, 0.2695], ["Si", 0.5089, 0.2044, 0.8512], ["O", 0.9288, 0.6501, 0.3155], ["Si", 0.9127, 0.2894, 0.2402], ["O", 0.1489, 0.2996, 0.666], ["O", 0.038, 0.6179, 0.7724], ["O", 0.7506, 0.7985, 0.7815], ["Si", 0.4621, 0.7442, 0.3921], ["Si", 0.5185, 0.8774, 0.2972], ["O", 0.3363, 0.0484, 0.5929], ["H", 0.8218, 0.6325, 0.2216], ["H", 0.7877, 0.8212, 0.2183], ["H", 0.9064, 0.4436, 0.1909], ["H", 0.2247, 0.5254, 0.1957], ["H", 0.524, 0.214, 0.9312], ["H", 0.5928, 0.4719, 0.8992], ["H", 0.0886, 0.2499, 0.9028], ["H", 0.0362, 0.4012, 0.9292]]}, "definitions": "The barrier for holes is the channel's valence edge less the insulator's, and that for electrons is the insulator's conduction edge less the channel's. By our own rule, the glass's valence edge passes over one filled level for every 20 anions, which in oxides usually puts it 0.2 to 0.7 eV under the highest, and with nitrogen can put it further. Its conduction edge passes over up to as many empty levels that are spread over fewer than ten atoms.", "notes_on_the_results": {"why_null": "Most of this design's stacks have no gap, so charge can cross their interfaces and pin the line-up. The mean barriers are left null, as are those of each stack with no gap."}, "run_times": ["r²SCAN and HSE06 on the channel in our DFT code, 2 runs (3 to 12 atoms): 10 to 58 s each on 16 vCPUs (AMD EPYC).", "melt, quench and vibrations of the glass with PET-MAD, 6 runs (117 atoms): 1,488 to 1,783 s each on 4 vCPUs (Intel Xeon).", "r²SCAN relaxation of the glass in our DFT code, 6 runs (117 atoms): 205 to 580 s each on 16 vCPUs (AMD EPYC, Intel Xeon).", "levels of the glass in our DFT code, once with HSE06 and twice with dielectric-dependent PBE0, 6 runs (117 atoms): 222 to 464 s each on 16 vCPUs (AMD EPYC).", "melt and quench of the film with PET-MAD, 16 runs (150 atoms): 1,483 to 2,950 s each on 4 vCPUs (AMD EPYC, Intel Xeon).", "relaxation of the sheet on the film with PET-MAD and D3, 16 runs (186 atoms): 388 to 868 s each on 4 vCPUs (AMD EPYC, Intel Xeon).", "r²SCAN+rVV10 relaxation of the stack in our DFT code, 16 runs (186 atoms): 90 to 1,015 s each on 16 vCPUs (AMD EPYC, Intel Xeon)."]}